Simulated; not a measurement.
{"formula": "MgTi3C", "space_group": "Pm-3m", "property": "relaxed structure and formation energy", "method": {"name": "r²SCAN", "program": "dft", "known_error": "On alloys and other crystals with few anions or none in our tests, it missed measured formation enthalpies by 0.05 eV per atom and volumes by 1.5% on average. Its competing phases and elements may have used any of our builds. Put on one zero, their energies agreed within 0.13 meV per atom in nine of ten, but about one magnetic run in fifty ended in another state."}, "notes": ["A learned potential took the relaxation's first steps, and DFT finished it. No distortion of lower symmetry was looked for, except any that an order of spins or orbitals brings, so the crystal may be unstable against one.", "The hull is built from a list of measured and predicted phases of these elements, in the same method. Most of those were relaxed by a learned potential and then loosely by DFT, which in a few left the potential's cell as it was.", "In our tests the cohesive energies of 22 transition metals missed by 0.4 eV per atom on average, and a compound carries its elements' errors in proportion.", "The states at the Fermi level are averaged over about 0.1 eV.", "The formation energy is relative to hcp Mg, ω-Ti (lower in r²SCAN than its usual form) and graphite.", "Our list of phases has no other structure of this formula, so none was compared."], "values": {"formation_energy_eV_per_atom": -0.386, "energy_above_hull_meV_per_atom": 66, "cohesive_energy_eV_per_atom": 5.06, "band_gap_eV": 0.0, "states_at_fermi_level_per_eV_per_atom": 0.56, "unenhanced_sommerfeld_coefficient_mJ_per_K2_per_mol_of_atoms": 1.33, "density_g_per_cm3": 3.9, "volume_Å3_per_atom": 15.32, "magnetic_order": "none", "dimensions_of_bonding": 3, "is_polar": false, "nearest_neighbours_Å": {"Ti–C": 2.12, "Mg–Ti": 3.0}, "neighbours": {"Mg": "12 Ti at 3.00 Å [cuboctahedron]", "Ti": "2 C at 2.12 Å (180° apart), 4 Mg at 3.00 Å and 8 Ti at 3.00 Å", "C": "6 Ti at 2.12 Å [CTi₆ octahedron]"}, "lowest_mixture_of_other_formulas": [{"formula": "Ti3C2", "space_group": "Fddd", "share_of_atoms": 0.5, "formation_energy_eV_per_atom": -0.903, "structure_is_from": "Alexandria"}, {"formula": "Ti", "share_of_atoms": 0.3}, {"formula": "Mg", "share_of_atoms": 0.2}], "energy_above_that_mixture_meV_per_atom": 66}, "structure": {"cell": {"a": 4.247}, "sites": [["Mg", "1a", 0, 0, 0], ["Ti", "3c", 0, 0.5, 0.5], ["C", "1b", 0.5, 0.5, 0.5]], "relaxed_in": "r²SCAN", "before_relaxation": {"source": "a calculated one from the Open Quantum Materials Database", "space_group": "Pm-3m", "cell": {"a": 4.252}, "sites": [["Mg", "1a", 0, 0, 0], ["Ti", "3c", 0, 0.5, 0.5], ["C", "1b", 0.5, 0.5, 0.5]]}}, "notes_on_the_results": {"notes": ["No lower state came from starting with parallel or opposed spins."]}, "run_times": {"relaxation_and_ground_state": ["The learned potential PET-MAD, first guess at the structure, which DFT may not use (5 atoms): 12 s on 4 vCPUs (Intel Xeon).", "r²SCAN single point, 11 runs: from 4 s (5 atoms, 432 k-points, light settings) to 24 s (10 atoms, 216 k-points, spin-polarised, light settings) on 4 vCPUs (Intel Xeon), summing to 99 s.", "r²SCAN relaxation (5 atoms, 500 k-points, 4 steps): 7 s on 4 vCPUs (Intel Xeon).", "r²SCAN single point with band energies (5 atoms, 9×9×9 k-mesh, bands at 118 k-points): 7 s on 4 vCPUs (Intel Xeon).", "Together these used 8.3 vCPU-minutes."]}}